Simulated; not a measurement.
{"formula": "W2MoCoB3", "space_group": "Cmcm", "property": "optical response and colour of a metal", "method": {"name": "r²SCAN", "program": "dft", "known_error": "In our tests on 21 metals, its reflectance near 633 nm missed the measured one by 4 percentage points in the median, but by 19 to 28 in copper, TiN and AuAl₂, and in an earlier test by 38 in VN."}, "notes": ["The spectrum is that of independent particles, without local fields or spin–orbit coupling. The free electrons' damping isn't calculated, but taken as 0.1 eV. The transitions between bands are smeared by 0.1 eV, and their lifetimes, which would smooth peaks and dips, are left out.", "A reflectance is a flat surface's at normal incidence, and the colour is that of its mirror reflection in daylight. They and ε are means over polarisations. The film is free-standing and has that mean ε, and the sunlight is AM1.5G. The sphere is far smaller than the wavelength, and a value for a range is a mean over photon energy.", "The lowest plasmon is taken as the first energy at which ε₁ rises through zero with an ε₂ under 2, or under 5 if that zero is sharp.", "The remaining notes are on the crystal's structure and ground state.", "r²SCAN puts the magnetic metals Cr, Fe and Co too low in energy beside many of their compounds, so one that has been made can seem unstable, most of all where that element is among its competing phases."], "values": {"unscreened_plasma_energy_of_free_electrons_eV": 3.25, "least_unscreened_plasma_energy_over_polarisations_eV": 2.79, "polarisation_of_plasmon_and_onset": "along c", "lowest_plasmon_eV": null, "interband_onset_eV": null, "reflectance_percent": {"450 nm": 52, "550 nm": 58, "633 nm": 59, "650 nm": 59}, "permittivity_at_633_nm": {"ε1": 0.85, "ε2": 29}, "interband_ε2": {"0.5 eV": 86, "0.75 eV": 59, "1 eV": 49, "1.25 eV": 37, "1.5 eV": 34, "2 eV": 28, "3 eV": 16, "5 eV": 14}, "colour_CIELAB": {"L*": 81, "a*": -1, "b*": 5, "C*": 5}, "sunlight_absorbed_by_an_opaque_piece_percent": 39, "daylight_through_a_10_nm_film_percent": 18, "width_of_hyperbolic_range_eV": 0.0, "absorption_of_a_small_sphere_in_water_um2_per_um3": {"400 to 700 nm": 12, "700 to 1350 nm": 3.9}, "mean_interband_ε2_from_800_to_2500_nm": 50}, "structure": {"cell": {"a": 3.162, "b": 8.409, "c": 10.732}, "sites": [["W", "8f", 0, 0.2884, 0.1062], ["Mo", "4c", 0, 0.001, 0.25], ["Co", "4a", 0, 0, 0], ["B", "4c", 0, 0.7079, 0.25], ["B", "8f", 0, 0.4148, 0.6022]], "relaxed_in": "r²SCAN", "starting_structure": "a calculated one, made by putting other elements into a structure from the Materials Project or the Crystallography Open Database and relaxing it with the learned potential PET-OMat"}, "ground_state": {"method": "r²SCAN", "program": "dft", "energy_above_hull_meV_per_atom": 3, "magnetic_order": "none"}, "notes_on_the_results": {"notes": ["The free electrons' plasma energy is 3.25 eV (3.2 along a, 2.8 along b and 3.7 along c). The plasmon is given for light polarised along c, where the crystal conducts best. That polarisation's ε₁ first rises through zero at 1.35 eV, but with an ε₂ of 36 that is too damped to count as a plasmon. That polarisation has no plasmon up to 24 eV.", "For light polarised along c, the ε₂ of the transitions between bands is already over 1 at 0.3 eV, the lowest energy that is looked at, so no onset is given.", "At 633 nm, by axis, ε is 8.6 + 27i along a, −0.65 + 25i along b and −5.4 + 34i along c. Depending on the polarisation, it reflects 54% along a, 58% along b and 65% along c, a contrast of 10 points by the unrounded values.", "The absorption of a small sphere of it in water has no strong, clear peak between 0.5 and 5 eV, but rises to 33 μm² per μm³ by 5 eV. The sphere's plasmon needs ε₁ near −3.5 and a small ε₂.", "From 1.59 eV to 3.05 eV, ε₁ is negative for one polarisation and positive for another, and that is the widest of several such stretches. But to count as hyperbolic it has to be larger in size than ε₂ in both, and no such range is 0.05 eV wide. Within that stretch it comes nearest at 2.07 eV, where ε is 7.7 + 28i along a, −0.01 + 24i along b and −8.4 + 31i along c."]}, "run_times": {"this_property": ["r²SCAN single point with independent-particle optics (14 atoms, 450 k-points, 225-point k-mesh for the optics, 159 bands, k·p interpolation between the k-points): 2.8 min on 4 vCPUs (AMD EPYC)."]}}